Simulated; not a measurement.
{"title": "HCl breaking the Si–O back bond of (*O)₃Si(NH₂), on α-cristobalite SiO₂(101) with 4.9 NH₂ per nm²", "sort": "cleavage of a back bond", "process": "chemical etching, by neutral molecules or atoms in a vacuum, with no ions, light or solvent", "equation": "(*O)₃Si(NH₂) + HCl(g) → (*O)₂SiCl(NH₂) + *OH", "notation": "A star marks an atom that is bound to the rest of the solid, a dot a dangling bond, and (g) one molecule or atom in the gas.", "surface": "α-cristobalite SiO₂(101) with 4.9 NH₂ per nm².", "molecules": ["HCl, hydrogen chloride"], "series": [{"series": "A molecule breaks one of a surface atom's bonds (the proton's relay: none; the surface: α-cristobalite SiO₂(101) with 4.9 NH₂ per nm²; the site: 1; the bond: to *O (a back bond); the atom's end groups: (NH₂); the atom's bonds to the solid: 3)", "what_changes": "the etchant", "here": "HCl"}, {"series": "A molecule breaks one of a surface atom's bonds (the etchant: HCl; the proton's relay: none; the surface: α-cristobalite SiO₂(101) with 4.9 NH₂ per nm²; the site: 1; the bond: to *O (a back bond); the atom's bonds to the solid: 3)", "what_changes": "the atom's end groups", "here": "(NH₂)"}, {"series": "A molecule breaks one of a surface atom's bonds (the etchant: HCl; the proton's relay: none; the atom's end groups: (NH₂); the atom's bonds to the solid: 3; the kind of bond: one to the solid)", "what_changes": "the surface and its site, and where an atom has unlike bonds the one that breaks", "here": "α-cristobalite SiO₂(101) with 4.9 NH₂ per nm²; site 1; (*O)₃Si(NH₂); bond to *O (a back bond)"}], "method": {"slab": "The slab was cut from the bulk crystal, with two sheets of tetrahedra. Its lowest layers are held at the bulk's places, and their cut bonds are capped with H. Its top was annealed with the learned potential PET-MAD-S 1.6, and r²SCAN+rVV10 then chose among several forms. For this record DFT relaxed all but the 40 held atoms of the slab's 120 (Si₃₂N₈H₂₄O₅₆), in a periodic cell of 12.86 by 12.86 Å at 99° (1.63 nm²) that is 22.5 Å high. The cell's sides and the held atoms' places were set beforehand, with our DFT code, another plane-wave PAW code.", "dft": "Plane-wave PAW DFT in VASP 6.6.1, with a cutoff of 500 eV, the Γ point alone, Gaussian smearing of 0.01 eV and a dipole correction. Each gas is one molecule in a box, at the same cutoff. The PAW datasets are VASP's Cl_h, H_GW, N_GW_new, O_GW_new and Si, whose projectors are applied in real space on slabs. Structures were converged on r²SCAN+rVV10's own forces, to 0.03 eV/Å unless a doubt says otherwise, by our optimiser, in which a learned potential only chooses the next point. Each energy is then a single point from a fresh start, with its total moment held at a whole number. Where a closed shell on a slab had orbitals that polarise easily, or a narrow gap, a start with opposed moments was tried too, and a triplet if that won, if the gap was narrow or, in r²SCAN+rVV10, if one atom had filled and empty levels close together. A molecule with a small gap was tried at other total moments. Other methods began from r²SCAN+rVV10's moments, and on a slab kept an open shell's total. The lowest state is given, and that search can miss a lower one. The values in HSE06-D3(BJ), rev-vdW-DF2 and RPBE are such single points on r²SCAN+rVV10's structures, and not those methods' own minima or saddles. RPBE has no dispersion term, so can put a state that dispersion binds, as it does a large adsorbed molecule, far too high. Short launches in RPBE start each run, seed its spins, and print the charges of r²SCAN+rVV10's orbitals, which they then hold still. Their energies and forces, of which VASP can warn, aren't used. HSE06's exact exchange is on VASP's coarser grid (PRECFOCK = Fast), which by an estimate puts about 1% of such cases off by 0.02 to 0.05 eV, or over 10% of a small value.", "search": "Paths were searched with the potential PET-MAD (PET-MAD-S 1.6, learned from r²SCAN without spin), with D3(BJ) added. From 3 choices of reacting atoms it relaxed 185 poses with the bonds half made, tried to climb from 15 of them to saddles, and drove the bonds from 16 other starts, and found 12 paths, repeats included. 3 of the lowest paths were then tried in DFT. Each saddle has a negative curvature in DFT, and was followed down on both sides. A lower path, or another reaction altogether, may exist. Any barrier between the gas and the path's start wasn't searched for in DFT. Beside those counts, a second search from 28 new starts, with another learned potential, offered DFT no further path. The lowest product was also sought by a second search, from new starts. Adsorbed forms were then sought again, by 114 relaxations on PET-MAD, this time also keeping those in which a proton passes to a base. Some began on the nearby NH₂ groups, which was only tried for hydrogen halides. DFT relaxed 3 of the new forms. ", "zero_point_terms": "They are harmonic, from the vibrations of 13 atoms at and around the reacting bonds, with all the others held. DFT's are from central differences of 0.03 Å, which soften the turning of an X–H, so that a free H₂'s or HF's reads up to about 200i cm⁻¹. "}, "known_errors": ["Where 17 saddles from the same search were set against experiments, mostly for small molecules on silicon and metals, r²SCAN+rVV10's energy from the gas was off by 0.38 eV on average (70% of their mean size), and too low in 16. Against seven measured activation energies of eliminations from silanes, halodisilanes and germanes in the gas, r²SCAN+rVV10 with zero-point terms was off by 0.18 eV on average (8%), and missed our mark on the changes between like reactions (0.28 eV off, or about 100% of their mean size). On those molecules ωB97M-V (7%) and CCSD(T) (5%) met our marks. The highest step of one atom's removal didn't predict the measured activation energies of eight whole etches of Si and SiO₂, and missed our mark. Three of those, all by halogens or their atoms, had a stage for which no path to a stable product was found, and the other five were off by 0.8 eV on average (about 80%). These checks, and any counts of repeated searches, are from calculations in our DFT code, another code. The quickest 26 of 28 steps that were searched afresh in both codes had the same sort of outcome, though in one a search found only a part of the path. Their r²SCAN+rVV10 barriers and other energies differed by a mean 0.018 eV (under 2%), and by at most 0.05 eV but for two reaction energies (0.13 and 0.28 eV), whose searches probably found different products. The other 2 weren't compared.", "In a random 44 steps with a whole barrier, a harder search from another seed moved that by a mean 0.04 eV (3%), and lowered no highest saddle by over 0.05 eV, but in two it found only a barrier 0.3 or 0.5 eV (5 or 48%) higher. Of eight with a partial or stray path, it lowered one by 1.05 eV (75% of those barriers' mean). Of 11 with no barrier, it gave a saddle in one. ", "Energies are electronic ones, extrapolated to no smearing, with no zero-point, thermal or entropy terms and no spin–orbit coupling. They hold for this slab and coverage, and the slab's size wasn't varied for this case.", "A lower adsorbed form may still lie nearby. "], "doubts": ["Some of these results are doubtful; see the notes after them."], "reacting_bonds": {"mechanism_searched": "The reacting Si atom gains Cl, and the O atom from which it parts gains H.", "site_and_mechanism": "directly", "bonds_to_form": ["Si81–Cl121", "O57–H122"], "bonds_to_break": ["Cl121–H122", "Si81–O57"]}, "outcome": "One saddle was found on the path. The acid gives its proton to the NH₂ on the reacting atom itself as it adsorbs, and that group delivers it at the saddle. ", "values": [{"quantity": "barrier, for a later part of the step", "definition": "The energy of the saddle less that of the path's start.", "eV": {"r²SCAN+rVV10": 1.52, "HSE06-D3(BJ)": 1.57, "rev-vdW-DF2": 1.4, "RPBE": 1.59}, "agreement": "The slab's 3 methods with dispersion span 0.17 eV, or 11% of r²SCAN+rVV10's value.", "zero_point_term_to_add_eV": {"r²SCAN+rVV10": -0.04}}, {"quantity": "saddle's energy from the gas, for a later part of the step", "definition": "The energy of the saddle less that of the reactants apart. It's negative where the saddle lies below the gas's level.", "eV": {"r²SCAN+rVV10": 0.75, "HSE06-D3(BJ)": 0.8, "rev-vdW-DF2": 0.7, "RPBE": 1.23}, "agreement": "The slab's 3 methods with dispersion agree on the sign, and span 0.10 eV, or 13% of r²SCAN+rVV10's value. RPBE, without dispersion, has the same sign as r²SCAN+rVV10.", "zero_point_term_to_add_eV": {"r²SCAN+rVV10": 0.11}}, {"quantity": "reverse barrier, for a part of the step", "definition": "The energy of the saddle less that of the path's end.", "eV": {"r²SCAN+rVV10": 0.75, "HSE06-D3(BJ)": 0.77, "rev-vdW-DF2": 0.65, "RPBE": 0.69}, "agreement": "The slab's 3 methods with dispersion span 0.12 eV, or 16% of r²SCAN+rVV10's value.", "zero_point_term_to_add_eV": {"r²SCAN+rVV10": -0.02}}, {"quantity": "adsorption energy", "definition": "The energy of the path's start less that of the reactants apart. It's negative where the gas binds, and includes a proton's move to a base. Only places near the reacting sites were searched.", "eV": {"r²SCAN+rVV10": -0.78, "HSE06-D3(BJ)": -0.77, "rev-vdW-DF2": -0.7, "RPBE": -0.35}, "agreement": "The slab's 3 methods with dispersion agree on the sign, and span 0.08 eV, or 10% of r²SCAN+rVV10's value. RPBE, without dispersion, has the same sign as r²SCAN+rVV10.", "zero_point_term_to_add_eV": {"r²SCAN+rVV10": 0.15}}, {"quantity": "reaction energy"}], "rate_constants": {"about": "log₁₀ of rates in s⁻¹ over one saddle at one site, by harmonic transition-state theory. Each takes its method's energies, and r²SCAN+rVV10's quantum vibrations of the atoms that the zero-point terms cover, with those under 50 cm⁻¹ raised to that. The spread is that of the methods with dispersion. It isn't the whole error, since tunnelling, other paths, anharmonic motion and the other atoms' entropy are left out. None is given where a barrier is too low for the theory, or from a molecule that the method binds by under 3kT. They haven't been checked against measurements, and aren't rates of growth or etching.", "tables": [{"of": "From the gas over the saddle. It's for a free site and an ideal gas at 1 Torr, and holds while adsorbed molecules mostly desorb again. None is given where they would mostly fill the site. That saddle is only a later part's, and an earlier one may lie higher.", "rates": [{"celsius": 25, "log10_per_second": {"r²SCAN+rVV10": null, "HSE06-D3(BJ)": null, "rev-vdW-DF2": -11.2, "RPBE": -20.2}}, {"celsius": 250, "log10_per_second": {"r²SCAN+rVV10": -5.9, "HSE06-D3(BJ)": -6.4, "rev-vdW-DF2": -5.5, "RPBE": -10.6}, "spread_in_decades": 0.9}, {"celsius": 600, "log10_per_second": {"r²SCAN+rVV10": -2.7, "HSE06-D3(BJ)": -3.0, "rev-vdW-DF2": -2.4, "RPBE": -5.5}, "spread_in_decades": 0.6}]}, {"of": "From the path's start over the saddle. The molecule can desorb instead, so this doesn't rank gases by how readily they react. That saddle is only a later part's, and an earlier one may lie higher.", "rates": [{"celsius": 25, "log10_per_second": {"r²SCAN+rVV10": -12.7, "HSE06-D3(BJ)": -13.4, "rev-vdW-DF2": -10.6, "RPBE": -13.7}, "spread_in_decades": 2.8}, {"celsius": 250, "log10_per_second": {"r²SCAN+rVV10": -1.8, "HSE06-D3(BJ)": -2.2, "rev-vdW-DF2": -0.6, "RPBE": -2.4}, "spread_in_decades": 1.6}, {"celsius": 600, "log10_per_second": {"r²SCAN+rVV10": 4.0, "HSE06-D3(BJ)": 3.8, "rev-vdW-DF2": 4.7, "RPBE": null}, "spread_in_decades": 0.9}]}, {"of": "Backwards from the path's end over the saddle. That saddle is only a later part's, and an earlier one may lie higher.", "rates": [{"celsius": 25, "log10_per_second": {"r²SCAN+rVV10": 0.0, "HSE06-D3(BJ)": -0.2, "rev-vdW-DF2": 1.8, "RPBE": 1.1}, "spread_in_decades": 2.0}, {"celsius": 250, "log10_per_second": {"r²SCAN+rVV10": 5.3, "HSE06-D3(BJ)": 5.2, "rev-vdW-DF2": 6.3, "RPBE": 5.9}, "spread_in_decades": 1.1}, {"celsius": 600, "log10_per_second": {"r²SCAN+rVV10": 8.1, "HSE06-D3(BJ)": 8.0, "rev-vdW-DF2": 8.7, "RPBE": 8.4}, "spread_in_decades": 0.7}]}]}, "notes": ["Where two minima follow each other on the path, the saddle between them wasn't located. They can differ in conformation or in bonding.", "No saddle was located between the path's start and intermediate 1. But a chain of 35 DFT points joins them, in steps of at most 0.45 Å for an atom and 0.15 Å for a bond, and in r²SCAN+rVV10 its top lies at -0.15 eV, against +0.75 eV for the saddle.", "A separate search over sites and conformers found no product of this equation alone that lies more than 0.05 eV below this path's."], "states": {"about": "All of these are r²SCAN+rVV10's, unless a key names another method. An atom's number is its place in the cell, and a bonded neighbour is any atom within about 1.3 times the sum of the covalent radii, which at a saddle can be a mere contact. Energies count from the surface before the step, with any arriving gas far away. An imaginary wavenumber is from DFT's curvature along a direction that the optimiser's model gave, so its size is roughly a lower limit. Stiff vibrations are the harmonic ones above 1300 cm⁻¹, of the atoms around the reacting bonds alone. A slab's gap and edges are those of the whole thin slab at its k-points, surface states and underside included, so they aren't the material's own. Where a molecule has no bound empty level, its LUMO is a state of its box. The dipole is the whole cell's, and is positive where its positive end is on top. Bader's charges are from VASP's smooth valence density, in basins that critic2 found, and in tests lay up to 0.23 e from those of our DFT code (about 6% of Si's, and 10% of H's). ", "in_order": [{"state": "the surface before the step", "is": "a minimum", "lengths_Å": {"Si81–O57": 1.63}, "stiff_vibrations_per_cm": [1560, 1593, 3431, 3468, 3578, 3613], "bonded_neighbours_Å": {"O57": "Si53 1.61, Si81 1.63", "Si81": "O78 1.62, O85 1.62, O57 1.63, N109 1.71"}, "bader_charges_e": {"O57": -1.63, "Si81": 3.21}, "gap_eV": {"r²SCAN+rVV10": 5.44, "HSE06-D3(BJ)": 6.06}, "band_edges_from_the_vacuum_eV": {"r²SCAN+rVV10": {"highest_filled": -5.93, "lowest_empty": -0.49}, "HSE06-D3(BJ)": {"highest_filled": -6.7, "lowest_empty": -0.63}}, "dipole_e_Å": 1.29, "angles_deg": {"Si81–O57–Si53": 138}}, {"state": "the arriving gas", "is": "a molecule of HCl", "lengths_Å": {"Cl121–H122": 1.28}, "stiff_vibrations_per_cm": [2979], "bonded_neighbours_Å": {"Cl121": "H122 1.28", "H122": "Cl121 1.28"}, "bader_charges_e": {"Cl121": -0.3, "H122": 0.3}, "homo_lumo_gap_eV": {"r²SCAN+rVV10": 7.79, "HSE06-D3(BJ)": 8.3}}, {"state": "the adsorbed complex", "is": "a minimum off the path, the lowest that was found with the gas whole, which may lie at another site", "energy_eV": -0.37, "lengths_Å": {"Cl121–H122": 1.31, "H122–O86": 1.82, "H122–Si62": 2.79}, "stiff_vibrations_per_cm": [1573, 1585, 2520, 3467, 3483, 3562, 3570], "bonded_neighbours_Å": {"Si62": "O66 1.61, O46 1.61, O71 1.62, O86 1.64", "O86": "Si62 1.64, Si82 1.64", "Cl121": "H122 1.31", "H122": "Cl121 1.31"}, "bader_charges_e": {"Si62": 3.25, "O86": -1.61, "Cl121": -0.41, "H122": 0.38, "sum over the atoms from the gas": -0.03}, "gap_eV": {"r²SCAN+rVV10": 5.17, "HSE06-D3(BJ)": 5.88}, "dipole_e_Å": 0.95}, {"state": "the path's start", "is": "a minimum", "energy_eV": -0.78, "lengths_Å": {"Si81–Cl121": 4.21, "O57–H122": 3.12, "Cl121–H122": 1.83, "Si81–O57": 1.6}, "bonded_neighbours_Å": {"O57": "Si81 1.60, Si53 1.63", "Si81": "O57 1.60, O85 1.60, O78 1.61, N109 1.79", "Cl121": "none", "H122": "N109 1.11"}, "bader_charges_e": {"O57": -1.63, "Si81": 3.21, "Cl121": -0.77, "H122": 0.54, "sum over the atoms from the gas": -0.23}, "gap_eV": {"r²SCAN+rVV10": 4.75, "HSE06-D3(BJ)": 5.31}, "dipole_e_Å": 0.38, "other_bonds_since_the_reactants": "N109–H122 formed"}, {"state": "intermediate 1", "is": "a minimum", "energy_eV": -0.69, "lengths_Å": {"Si81–Cl121": 3.68, "O57–H122": 3.03, "Cl121–H122": 3.5, "Si81–O57": 1.61}, "other_bonds_since_the_reactants": "N109–H122 formed"}, {"state": "the saddle", "is": "a saddle", "energy_eV": 0.75, "lengths_Å": {"Si81–Cl121": 2.11, "O57–H122": 1.49, "Cl121–H122": 3.86, "Si81–O57": 2.42}, "angles_deg": {"H122–Cl121–Si81": 26, "O57–Si81–Cl121": 166, "Cl121–H122–O57": 106, "Si81–O57–H122": 62}, "imaginary_wavenumber_per_cm": 328, "stiff_vibrations_per_cm": [1552, 1578, 1612, 2339, 3035, 3429, 3543, 3555], "bonded_neighbours_Å": {"O57": "Si53 1.58", "Si81": "O78 1.59, O85 1.59, N109 1.80, Cl121 2.11", "Cl121": "Si81 2.11", "H122": "N109 1.10"}, "bader_charges_e": {"O57": -1.53, "Si81": 3.15, "Cl121": -0.79, "H122": 0.58, "sum over the atoms from the gas": -0.21}, "gap_eV": {"r²SCAN+rVV10": 5.12, "HSE06-D3(BJ)": 5.79}, "dipole_e_Å": 1.31, "other_bonds_since_the_reactants": "N109–H122 formed"}, {"state": "the path's end", "is": "a minimum", "energy_eV": -0.01, "lengths_Å": {"Si81–Cl121": 2.08, "O57–H122": 0.99, "Cl121–H122": 4.48, "Si81–O57": 3.07}, "stiff_vibrations_per_cm": [1566, 1572, 3259, 3375, 3472, 3592, 3604], "bonded_neighbours_Å": {"O57": "H122 0.99, Si53 1.61", "Si81": "O78 1.60, O85 1.61, N109 1.70, Cl121 2.08", "Cl121": "Si81 2.08", "H122": "O57 0.99"}, "bader_charges_e": {"O57": -1.51, "Si81": 3.15, "Cl121": -0.79, "H122": 0.67, "sum over the atoms from the gas": -0.11}, "gap_eV": {"r²SCAN+rVV10": 5.34, "HSE06-D3(BJ)": 5.95}, "dipole_e_Å": 1.2}]}, "structures": {"about": "Positions in Å of the reacting groups and the atoms that hold them, with the vacuum along +z. The minima and saddles are r²SCAN+rVV10's. The slab is periodic in its plane, so two bonded atoms may be printed a cell apart.", "the path's start": "Si53 6.37 9.86 11.34; O57 5.32 11.05 11.74; O78 3.83 13.17 12.33; Si81 5.14 12.31 12.70; O85 6.43 13.24 12.85; N109 4.74 11.71 14.34; Cl121 6.52 10.07 15.99; H122 5.45 11.02 14.85", "the saddle": "Si53 6.27 9.96 11.30; O57 5.17 11.00 11.73; O78 3.74 13.33 12.38; Si81 4.96 12.85 13.28; O85 6.47 13.15 12.86; N109 4.51 11.28 14.03; Cl121 4.79 14.08 14.98; H122 4.71 10.70 13.11", "the path's end": "Si53 6.32 9.82 11.28; O57 5.10 10.84 11.53; O78 3.71 13.48 12.41; Si81 4.87 13.20 13.47; O85 6.36 13.32 12.89; N109 4.60 11.65 14.10; Cl121 4.72 14.66 14.95; H122 4.82 10.92 12.47"}, "notes_on_the_results": {"doubts": ["Its top sheet keeps the crystal's tilts. In r²SCAN+rVV10 another pattern of tilts is lower, by 9 meV for each NH₂.", "At the path's start Cl121–H122 parted already. No saddle was located for that, and one may lie higher."]}, "run_times": ["search for the lowest product with the learned potential PET-MAD and D3(BJ) (122 atoms): 658 s on 16 vCPUs (AMD EPYC).", "search for the step's paths with the learned potential PET-MAD and D3(BJ) (122 atoms): 5,134 s on 16 vCPUs (AMD EPYC).", "starts for a second search with the learned potential PET-MAD and D3(BJ) (122 atoms): 419 s on 8 vCPUs (AMD EPYC).", "searches for saddles and their ends with a learned potential, and not DFT (122 atoms): 100 s on one shared H100.", "first guesses at the step's saddles with the learned potential PET-MAD and D3(BJ) (122 atoms): 328 s on 16 vCPUs (Intel Xeon).", "relaxations with a learned potential, and not DFT (122 atoms): 31 s on one shared H100.", "checks of the proposed structures with the learned potential PET-MAD and D3(BJ) (122 atoms): 27 s on 8 vCPUs (Intel Xeon).", "search for adsorbed complexes with the learned potential PET-MAD and D3(BJ), 3 runs (122 atoms): 548 to 685 s each on 16 vCPUs (Intel Xeon).", "single points of a molecule or a capped cluster in HSE06-D3(BJ), ωB97M-V, r²SCAN+rVV10, in a triple-zeta basis, in PySCF, 2 runs (2 to 13 atoms): 6 to 72 s each on 8 vCPUs (AMD EPYC).", "CCSD(T) of a molecule or a capped cluster in a triple-zeta basis, with MP2 in a quadruple-zeta one, in PySCF, 2 runs (2 to 13 atoms): 8 to 137 s each on 8 vCPUs (AMD EPYC)."]}